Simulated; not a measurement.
{"formula": "TlPb2PuBr8", "space_group": "P2/m", "property": "relaxed structure and formation energy", "method": {"name": "r²SCAN+U (U = 1 eV on Pu)", "program": "dft", "known_error": "On 18 oxides and halides of Np and Pu in our tests, each left out of the fit of its elements' energies, it missed measured formation enthalpies by 0.04 eV per atom on average, but, partly against estimated enthalpies, it put some halides 0.05 to 0.27 too low."}, "notes": ["A learned potential took the relaxation's first steps, and DFT finished it. No distortion of lower symmetry was looked for, except any that an order of spins or orbitals brings, so the crystal may be unstable against one.", "The values with spin–orbit coupling rest on a further run, with no atom moved and the spins started along c. All the others leave it out. Without spin–orbit coupling, the formation energy of a compound of Pb or Bi is probably too low.", "The hull is built from a list of measured and predicted phases of these elements, in the same method. Most of those were relaxed by a learned potential and then loosely by DFT, which in a few left the potential's cell as it was.", "The energies of the metals with a U, and of O₂, F₂ and Cl₂, each have a shift that is fitted to measured formation enthalpies.", "The density takes Pu's mass number as 244.", "A label such as Br1 counts that element's sites, in the structure's order.", "The formation energy is relative to hcp Tl, fcc Pb, Pu's fitted energy and solid Br₂.", "Our list of phases has no other structure of this formula, so none was compared.", "The moments on plutonium are the spins alone, without the orbital moment, which opposes the spin and is usually as large or larger. The real moments on plutonium, and their order, may be quite different, or they may vanish. With five 5f electrons plutonium's real moment is about 1 μB at most, and with six it is zero, so a larger spin here doesn't mean a larger real moment.", "Plutonium has no stable isotope, so this crystal is radioactive.", "The formation energy isn't corrected for spin–orbit coupling.", "In our tests on NpO₂ and PuO₂, the gap in r²SCAN+U was 0.9 to 1.4 eV too narrow (against the measured gaps in McCleskey et al., J. Appl. Phys. 113, 013515, 2013).", "With spin–orbit coupling a gap in r²SCAN+U is usually too narrow, so it needn't be nearer the real one than the gap without.", "r²SCAN+U can choose the wrong magnetic order, or give one to a crystal that really has none."], "caution": "Some of these results are doubtful; see the notes after them.", "structure": {"cell": {"a": 6.921, "b": 9.202, "c": 7.185, "beta": 90.63}, "sites": [["Tl", "1a", 0, 0, 0], ["Pb", "2l", 0.5, 0.2467, 0.5], ["Pu", "1b", 0, 0.5, 0], ["Br", "2m", 0.2636, 0, 0.6286], ["Br", "2n", 0.2393, 0.5, 0.6686], ["Br", "4o", 0.2506, 0.2777, 0.1505]], "relaxed_in": "r²SCAN+U (U = 1 eV on Pu)", "before_relaxation": {"source": "a calculated one from the Alexandria database", "space_group": "P2/m", "cell": {"a": 6.986, "b": 9.245, "c": 7.246, "beta": 90.77}, "sites": [["Tl", "1a", 0, 0, 0], ["Pb", "2l", 0.5, 0.2481, 0.5], ["Pu", "1b", 0, 0.5, 0], ["Br", "2m", 0.2681, 0, 0.6323], ["Br", "2n", 0.2429, 0.5, 0.6749], ["Br", "4o", 0.246, 0.2801, 0.153]]}}, "values": {"formation_energy_eV_per_atom": -1.333, "energy_above_hull_meV_per_atom": 43, "band_gap_eV": 1.83, "gap_is_direct": false, "least_direct_gap_eV": 1.87, "density_g_per_cm3": 5.45, "volume_Å3_per_atom": 38.13, "magnetic_order": "ferromagnetic", "kind_of_order_is_decided_in_this_method": false, "net_moment_μB_per_formula_unit": 5.0, "band_gap_with_spin_orbit_eV": 1.71, "dimensions_of_bonding": 3, "is_polar": false, "nearest_neighbours_Å": {"Pu–Br": 2.88, "Pb–Br": 2.95, "Tl–Br": 3.25}, "neighbours": {"Tl": "6 Br (2 at 3.25 and 4 at 3.27 Å) [TlBr₆ octahedron, angles 77 to 103°]", "Pb": "6 Br (2 at 2.95, 2 at 3.04 and 2 at 3.19 Å) [PbBr₆ octahedron, angles 80 to 97°]", "Pu": "6 Br (4 at 2.88 and 2 at 2.92 Å) [PuBr₆ octahedron]", "Br1": "2 Pb at 2.95 Å (100° apart) and 1 Tl at 3.25 Å", "Br2": "1 Pu at 2.92 Å and 2 Pb at 3.19 Å", "Br3": "1 Pu at 2.88 Å, 1 Pb at 3.04 Å and 1 Tl at 3.27 Å"}, "lowest_mixture_of_other_formulas": [{"formula": "PbBr2", "space_group": "C2/c", "share_of_atoms": 0.5, "formation_energy_eV_per_atom": -1.07, "structure_is_from": "our own calculations"}, {"formula": "Tl2PuBr5", "space_group": "Pnma", "share_of_atoms": 0.333, "formation_energy_eV_per_atom": -1.531, "structure_is_from": "Alexandria"}, {"formula": "PuBr3", "space_group": "C2/m", "share_of_atoms": 0.167, "formation_energy_eV_per_atom": -1.983, "structure_is_from": "the Materials Project"}], "energy_above_that_mixture_meV_per_atom": 43}, "notes_on_the_results": {"notes": ["The lowest orders that were compared lie within 1 meV per magnetic atom of each other, so in this method the crystal would order only below about 10 K, if at all, unless other pairs of spins couple more strongly.", "Through its 6 Br, Tl shares edges with 2 Pu, and corners with 8 Pb. Through its 6 Br, Pb shares edges with 2 Pb, and corners with 4 Tl and 4 Pu. Through its 6 Br, Pu shares edges with 2 Tl, and corners with 8 Pb.", "The PbBr₂ in the mixture lies 8 meV per atom below a measured form, which is in space group Pnma (COD 9009196).", "The magnetic order is undecided, since the lowest states are too close to rank with confidence.", "The gap depends on the order: in r²SCAN+U and on the same k-points, another state, with opposed spins and no net moment, has a gap that is 0.07 eV wider.", "An order of the f orbitals strains the crystal by up to 0.4% and shifts atoms by up to 0.02 Å, which is averaged out in the structure that is given.", "Occupations of the f shells' natural orbitals, out of 1 for each spin, with U = 1 eV on Pu: Pu, majority 1.00, 0.99 × 4, 0.08, 0.07 and minority 0.04 × 2, 0.03, 0.02, 0.01 × 2, 0.00. These 5f orbitals are found without spin–orbit coupling, which would mix them, so the real states are combinations of them.", "The electrons with a U may settle in several states, and this is the lowest that a search found in this cell. The orbitals with a U have less symmetry than the starting structure, and the atoms were free to follow.", "The band gap is indirect, from the zone-boundary point k = (0, 0.5, 0) to a point near k = (0.33, 0, −0.25). Both edges of the gap belong to the majority spin. The least direct gap within one spin lies at the zone-boundary point k = (0, 0.5, 0). Here k is in the reciprocal axes of the conventional cell."]}, "run_times": {"relaxation_and_ground_state": ["The learned potential PET-OMat, first guess at the structure, which DFT may not use (12 atoms): 8 s on 4 vCPUs (AMD EPYC).", "r²SCAN+U single point, 12 runs (12 atoms, spin-polarised): from 32 s (12 k-points, light settings) to 2.4 min (24 k-points) on 4 vCPUs (Intel Xeon), summing to 12 min.", "r²SCAN+U single point, 7 runs (24 atoms, spin-polarised, light settings): from 16 s (8 k-points) to 29 s (9 k-points) on 16 vCPUs (Intel Xeon), summing to 2.5 min.", "r²SCAN+U search for the lowest filling of the orbitals, 3 runs (12 atoms, 8 k-points, spin-polarised, light settings): 70 s to 4.4 min each on 4 vCPUs (Intel Xeon), summing to 8.6 min.", "r²SCAN+U relaxation, 5 runs (spin-polarised): from 78 s (12 atoms, 24 k-points, 2 steps) to 6.9 min (12 atoms, 24 k-points, 17 steps) on 16 vCPUs (Intel Xeon), summing to 21 min.", "r²SCAN+U single point with band energies, 4 runs (12 atoms, spin-polarised): from 24 s (18 k-points, bands at 19 k-points) to 97 s (96 k-points, bands at 15 k-points) on 16 vCPUs (Intel Xeon), summing to 4.8 min.", "r²SCAN+U+SOC single point with band energies, 2 runs (12 atoms, 18 k-points): 3.3 min (bands at 19 k-points) and 21 min (with a search for the band edges over many further k-points) on 16 vCPUs (Intel Xeon).", "Together these used 15 vCPU-hours."]}}